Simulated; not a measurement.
{"formula": "CdPd(CN)6", "space_group": "Fm-3m", "property": "electric field gradients and quadrupole couplings", "method": {"name": "r²SCAN", "program": "dft", "known_error": "In our tests on 74 crystals, 83 quadrupole couplings of various elements lay typically 10% from the measured ones, and within 25% four times in five, though small ones can be far off."}, "notes": ["The gradients are for atoms at rest. Vzz is the tensor's principal value of largest size. A coupling is the size of eQVzz/h, for the isotope's tabulated quadrupole moment Q (Stone, IAEA, INDC(NDS)-0833, 2021).", "The remaining notes are on the crystal's structure and ground state.", "The gap in r²SCAN is typically 20 to 30% too narrow, by our tests."], "values": {"sites": {"Cd": {"Vzz_1e21_V_per_m2": 0.0}, "Pd": {"Vzz_1e21_V_per_m2": 0.0}, "C": {"Vzz_1e21_V_per_m2": -4.13, "asymmetry": 0.0}, "N": {"Vzz_1e21_V_per_m2": -6.17, "asymmetry": 0.0, "Vzz_axis": "along ⟨100⟩ (towards a neighbouring C)", "isotope": "14N", "quadrupole_coupling_size_MHz": 3.05, "highest_NQR_line_MHz": 2.29}}}, "structure": {"cell": {"a": 10.968}, "sites": [["Cd", "4a", 0, 0, 0], ["Pd", "4b", 0.5, 0.5, 0.5], ["C", "24e", 0.3173, 0, 0], ["N", "24e", 0.2123, 0, 0]], "relaxed_in": "r²SCAN", "starting_structure": "a calculated one from the Materials Project"}, "ground_state": {"method": "r²SCAN", "program": "dft", "energy_above_hull_meV_per_atom": 529, "magnetic_order": "none"}, "notes_on_the_results": {"notes": ["Among the atoms of N, Vzz lies along 3 different directions.", "By Löwdin's projections, N's p orbital along the axis of Vzz holds 1.50 electrons, and the two across it 1.16 each on average. These counts move charge from anions to cations, so they compare only between sites with like neighbours, and to about 0.03 electron. In our tests such counts followed large changes of a gradient, but not always those of about 10%."]}, "run_times": {"this_property": ["r²SCAN single point with electric field gradients (14 atoms, 5×5×5 k-mesh): 4 s on 4 vCPUs (AMD EPYC).", "r²SCAN single point (14 atoms, 5×5×5 k-mesh): 5 s on 4 vCPUs (AMD EPYC).", "Together these used 36 vCPU-seconds."]}}